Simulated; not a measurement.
{"formula": "MgZnTe2", "space_group": "R3m", "property": "spin–orbit splittings at the band edges", "method": {"name": "r²SCAN with spin–orbit coupling", "program": "dft", "known_error": "In our tests on 11 semiconductors with no atom heavier than tellurium, r²SCAN's split-off energies were typically 5% under the measured ones (in Carrier and Wei, arXiv:cond-mat/0403409), while its gaps are usually too narrow, and its spin splittings have had only one test against measurement (Sakano et al., arXiv:1205.3005)."}, "notes": ["The bands, and so the gap, were made self-consistent with spin–orbit coupling, with no atom moved.", "The remaining notes are on the crystal's structure and ground state.", "The gap in r²SCAN+rVV10 is typically 20 to 30% too narrow, by our tests.", "With spin–orbit coupling a gap in r²SCAN+rVV10 is usually too narrow, so it needn't be nearer the real one than the gap without."], "caution": "The crystal's structure or ground state is in some doubt; see the notes after the results.", "values": {"r²SCAN_gap_without_the_coupling_eV": 1.92, "r²SCAN_gap_with_the_coupling_eV": 1.65, "valence_top_at": "Γ", "conduction_bottom_at": "Γ", "valence_spin_splitting_meV": 0, "valence_spin_splitting_coefficient_α_eV_Å": "under 0.05", "conduction_spin_splitting_meV": 0, "conduction_spin_splitting_coefficient_α_eV_Å": 0.16}, "structure": {"cell": {"a": 4.413, "c": 21.85}, "sites": [["Mg", "3a", 0, 0, 0], ["Zn", "3a", 0, 0, 0.4994], ["Te", "3a", 0, 0, 0.1277], ["Te", "3a", 0, 0, 0.6202]], "relaxed_in": "r²SCAN+rVV10", "starting_structure": "a calculated one from the Alexandria database"}, "ground_state": {"method": "r²SCAN+rVV10", "program": "dft", "energy_above_hull_meV_per_atom": 24, "magnetic_order": "none"}, "notes_on_the_results": {"notes": ["Without the coupling, the valence edge at Γ has three levels within 77 meV. With it, the second pair of levels there lies 52 meV lower than the first, and the third 691 meV lower. The closest fit to one threefold level has a split-off energy of 662 meV. That doesn't count as a value, since without the coupling another level lies 640 meV lower, and the coupling here may be strong enough to mingle the two.", "Without the coupling, the conduction edge isn't a threefold level that lies clear of the other bands, so it gets no split-off energy.", "Spins at the valence edge: the band's two branches lie within 1 meV of each other. Near Γ they have no splitting that is linear in k, or one with a coefficient under 0.05 eV Å.", "Spins at the conduction edge: the band's two branches lie within 1 meV of each other. Near Γ they part by 2αk, with a linear coefficient α of 0.16 eV Å across [0 0 1] and next to nothing along it. The spins circle round the point at right angles to k, in Rashba's pattern. Their component along any one axis makes up at most 50% of their squared length, with each direction of k weighted by its splitting squared. By the same measure, Rashba's pattern makes up 100%.", "The remaining notes are on the crystal's structure and ground state.", "Another structure of this formula, one from Alexandria in space group I-42d, lies 9 meV per atom below the crystal."]}, "run_times": {"this_property": ["r²SCAN single point, 2 runs (4 atoms): 5 s (108 k-points) and 7 s (338 k-points) on 4 vCPUs (AMD EPYC).", "r²SCAN single point with band energies, 2 runs (4 atoms, 108 k-points): 6 s (bands at 3 k-points) and 9 s (bands at 68 k-points) on 4 vCPUs (AMD EPYC).", "r²SCAN+SOC single point with band energies (4 atoms, 108 k-points, with a search for the band edges over many further k-points): 10 s on 16 vCPUs (AMD EPYC).", "Together these used 4.5 vCPU-minutes."]}}